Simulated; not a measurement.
{"formula": "Zr3Cu3O", "space_group": "Fd-3m", "property": "relaxed structure and formation energy", "method": {"name": "r²SCAN", "program": "dft", "known_error": "On alloys and other crystals with few anions or none in our tests, it missed measured formation enthalpies by 0.05 eV per atom and volumes by 1.5% on average. Its competing phases and elements may have used any of our builds. Put on one zero, their energies agreed within 0.13 meV per atom in nine of ten, but about one magnetic run in fifty ended in another state."}, "notes": ["A learned potential took the relaxation's first steps, and DFT finished it. No distortion of lower symmetry was looked for, except any that an order of spins or orbitals brings, so the crystal may be unstable against one.", "The hull is built from a list of measured and predicted phases of these elements, in the same method. Most of those were relaxed by a learned potential and then loosely by DFT, which in a few left the potential's cell as it was.", "In our tests the cohesive energies of 22 transition metals missed by 0.4 eV per atom on average, and a compound carries its elements' errors in proportion.", "The states at the Fermi level are averaged over about 0.1 eV.", "A label such as Cu1 counts that element's sites, in the structure's order.", "The formation energy is relative to ω-Zr (lower in r²SCAN than its usual form), fcc Cu and O₂ molecules.", "Our list of phases has no other structure of this formula, so none was compared.", "r²SCAN binds monovalent Cu in oxides too weakly against divalent Cu and the metal, by about 0.1 eV for each Cu atom in our test against measurement. So it makes Cu₂O unstable against CuO and Cu, though the real one is stable."], "structure": {"origin_choice": 2, "cell": {"a": 11.831}, "sites": [["Zr", "48f", 0.4297, 0.125, 0.125], ["Cu", "16c", 0, 0, 0], ["Cu", "32e", 0.2055, 0.2055, 0.2055], ["O", "16d", 0.5, 0.5, 0.5]], "relaxed_in": "r²SCAN", "before_relaxation": {"source": "a calculated one from the Alexandria database", "space_group": "Fd-3m", "origin_choice": 2, "cell": {"a": 11.919}, "sites": [["Zr", "48f", 0.4303, 0.125, 0.125], ["Cu", "16c", 0, 0, 0], ["Cu", "32e", 0.2057, 0.2057, 0.2057], ["O", "16d", 0.5, 0.5, 0.5]]}}, "values": {"formation_energy_eV_per_atom": -0.918, "energy_above_hull_meV_per_atom": 52, "cohesive_energy_eV_per_atom": 5.43, "band_gap_eV": 0.0, "states_at_fermi_level_per_eV_per_atom": 0.74, "unenhanced_sommerfeld_coefficient_mJ_per_K2_per_mol_of_atoms": 1.76, "density_g_per_cm3": 7.71, "volume_Å3_per_atom": 14.79, "magnetic_order": "none", "dimensions_of_bonding": 3, "is_polar": false, "nearest_neighbours_Å": {"Zr–O": 2.25, "Cu–Cu": 2.54}, "neighbours": {"Zr": "2 O at 2.25 Å (137° apart), 6 Cu (2 at 2.85 and 4 at 2.98 Å) and 8 Zr (4 at 3.10 and 4 at 3.27 Å)", "Cu1": "6 Cu at 2.54 Å and 6 Zr at 2.98 Å [icosahedron]", "Cu2": "6 Cu (3 at 2.54 and 3 at 2.69 Å) and 6 Zr (3 at 2.85 and 3 at 2.98 Å) [icosahedron]", "O": "6 Zr at 2.25 Å [OZr₆ octahedron, angles 87 to 93°]"}, "lowest_mixture_of_other_formulas": [{"formula": "Zr4Cu2O", "space_group": "Fd-3m", "share_of_atoms": 0.48, "formation_energy_eV_per_atom": -0.984, "structure_is_by_analogy": true}, {"formula": "Zr14Cu51", "space_group": "P-6", "share_of_atoms": 0.371, "formation_energy_eV_per_atom": -0.176, "structure_is_from": "the Materials Project"}, {"formula": "ZrO", "space_group": "P-62m", "share_of_atoms": 0.149, "formation_energy_eV_per_atom": -2.905, "structure_is_by_analogy": true}], "energy_above_that_mixture_meV_per_atom": 52}, "notes_on_the_results": {"notes": ["The relaxed crystal is itself among the listed phases, one built by analogy.", "No lower state came from starting with parallel or opposed spins. The first, coarse run had moments, which died in the relaxation."]}, "run_times": {"relaxation_and_ground_state": ["The learned potential PET-MAD, first guess at the structure, which DFT may not use (28 atoms): 15 s on 4 vCPUs (AMD EPYC).", "r²SCAN single point, 6 runs (28 atoms): from 10 s (128 k-points, light settings) to 2.2 min (5×5×5 k-mesh, spin-polarised, light settings) on 4 vCPUs (Intel Xeon), summing to 6.5 min.", "r²SCAN single point, 2 runs (28 atoms, 5×5×5 k-mesh, spin-polarised, light settings): 3 s each on one H100 GPU.", "r²SCAN single point, 5 runs: from 13 s (28 atoms, 6×6×6 k-mesh) to 45 s (56 atoms, 64 k-points, spin-polarised, light settings) on 16 vCPUs (AMD EPYC), summing to 2.2 min.", "r²SCAN relaxation, 2 runs (28 atoms, 5×5×5 k-mesh, spin-polarised, 5 steps): 32 to 35 s each on 16 vCPUs (AMD EPYC).", "r²SCAN single point with band energies (28 atoms, 5×5×5 k-mesh, bands at 29 k-points): 89 s on 4 vCPUs (Intel Xeon Platinum 8259CL).", "Together these used 86 vCPU-minutes and 6 s of an H100."]}}